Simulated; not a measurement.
{"formula": "LaPt2In", "space_group": "P6_3/mmc", "property": "electric field gradients and quadrupole couplings", "method": {"name": "r²SCAN", "program": "dft", "known_error": "These runs use's own PAW data, which differ from the ground state's."}, "notes": ["The gradients are for atoms at rest. Vzz is the tensor's principal value of largest size. A coupling is the size of eQVzz/h, for the isotope's tabulated quadrupole moment Q (Stone, IAEA, INDC(NDS)-0833, 2021).", "Spin–orbit coupling is left out, which can move the gradients at and beside Pt and In. In our tests it moved some heavy elements' by next to nothing, and Bi's in Bi₂Se₃ by over half.", "We haven't compared a gradient at Pt with measurement, so the known error doesn't cover it."], "caution": "Some of these results are doubtful; see the notes after them.", "structure": {"cell": {"a": 4.629, "c": 9.502}, "sites": [["La", "2c", "1/3", "2/3", 0.25], ["Pt", "4f", "1/3", "2/3", 0.5803], ["In", "2a", 0, 0, 0]], "relaxed_in": "r²SCAN", "starting_structure": "a calculated one from the Alexandria database"}, "values": {"sites": {"La": {"Vzz_1e21_V_per_m2": -8.28, "asymmetry": 0.0, "isotope": "139La", "quadrupole_coupling_size_MHz": 41.3, "highest_NQR_line_MHz": 8.84}, "Pt": {"Vzz_1e21_V_per_m2": 4.56, "asymmetry": 0.0, "Vzz_axis": "along c"}, "In": {"Vzz_1e21_V_per_m2": 16.4, "asymmetry": 0.0, "isotope": "115In", "quadrupole_coupling_size_MHz": 306, "highest_NQR_line_MHz": 51.0}}}, "ground_state": {"method": "r²SCAN", "program": "dft", "energy_above_hull_meV_per_atom": 5, "magnetic_order": "none"}, "notes_on_the_results": {"notes": ["By Löwdin's projections in the DFT code, Pt's d orbitals hold 9.07 electrons, and dxy + dx²−y² − (dxz + dyz)/2 − dz² is −0.07, with z along the axis of Vzz. These counts move charge from anions to cations, so they compare only between sites with like neighbours, and to about 0.03 electron. A positive imbalance makes Vzz more positive, but uneven p orbitals, which aren't counted, often outweigh it.", "The gradient at Pt is what is left of large parts that cancel.", "At La and In, a coarser mesh of k-points may change the gradient by up to a quarter, or by 0.04 × 10²¹ V/m² where it is small.", "The remaining notes are on the crystal's structure and ground state.", "Another structure of this formula, one built by analogy with a form of LiLaPt₂, in space group Pnma, lies 5 meV per atom below the crystal."]}, "run_times": {"this_property": ["r²SCAN single point with electric field gradients (8 atoms, 2,700 k-points): 2.0 min on 4 vCPUs (Intel Xeon).", "r²SCAN single point with electric field gradients on a coarser k-mesh as a check (8 atoms, 1,372 k-points): 55 s on 4 vCPUs (Intel Xeon).", "r²SCAN single point (8 atoms, 726 k-points): 29 s on 4 vCPUs (AMD EPYC).", "Together these used 14 vCPU-minutes."]}}